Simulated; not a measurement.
{"reaction": "Se(SiMe3)2 + H2O → Se(SiMe3)(OH) + SiHMe3", "what": "Exchange of SiMe3 in bis(trimethylsilyl)selenium with H2O, in the gas", "ligands": {"SiMe3": "trimethylsilyl", "OH": "hydroxo"}, "about": "Each species is calculated as one uncharged molecule in vacuum, in its lowest form found, whatever its form in a real solid, liquid or vapour. Molecules are chosen to fill series, and some have never been made.", "series": ["Exchange of X in SeX2 with H2O, in the gas", "Exchange of SiMe3 in Se(SiMe3)2 with a co-reactant, in the gas"], "method": {"program": "The DFT code, in Gaussian basis sets, with all electrons and scalar relativity (X2C).", "structures": "Shapes, conformers and spins were searched with the learned potential OrbMol-v2. The lowest few of each spin were then relaxed in PBE0-D3(BJ), which also gave the harmonic vibrations. That used x2c-TZVPPall on C and H, and the energies' basis on other atoms.", "energies": "Single points on those structures, each with a search for lower electronic states, in x2c-TZVPPall (quadruple zeta from K on) with added diffuse functions, and with no counterpoise correction. Open shells are unrestricted, and so is a singlet where that lowers it. Each species has the spin that is lowest in ωB97M-V, which is the main method. ωB97M(2) is a double hybrid.", "CCSD(T)": "On restricted Hartree–Fock orbitals, in x2c-TZVPPall, plus MP2's change on going to x2c-QZVPPall with added diffuse functions. Hf to Hg instead have cc-pwCVTZ-PP and cc-pwCVQZ-PP, with core potentials. The valence is correlated, with any shells just under it, and the rest is frozen. It isn't extrapolated to a complete basis.", "thermal_terms": "An ideal gas at 1 bar, of rigid rotors with PBE0-D3(BJ)'s unscaled harmonic vibrations. The entropy of modes under about 100 cm⁻¹ is damped by Grimme's formula. Only one conformer counts, so entropies and free energies of floppy molecules are rough. All the methods share these terms, and the spin–orbit shift.", "charges_and_bond_orders": "Intrinsic charges and spin populations come from the DFT code's own form of intrinsic atomic orbitals, and bond orders are Wiberg–Mayer indices in similar orbitals.", "spin_orbit_coupling": "Only degenerate radicals' first-order lowering is counted, from their PBE0 orbitals, or for a free atom from the DFT code's built-in PBE atom."}, "check_against_measurements": "This reaction counts as unchecked, as the check had too few cases like it. On 30 measured exchange enthalpies (nearly all the mean, per ligand, of replacing all of a centre's halides, methyls or hydrides with HF or water), ωB97M-V is off by a mean of 5 kJ/mol (11%), and passes the marks that were set beforehand.", "check_of_the_search": "Of 139 random reactions that were searched again, with 2.5 times the effort and other random starts, 0 of 263 species and 2 of 32 saddles came out over 4 kJ/mol lower. The largest fall in a barrier was 41 kJ/mol (13%). The reaction enthalpies moved by a mean of 0.1 kJ/mol (0.04%). That leaves out 1 whose repeat hadn't ended.", "products_less_reactants": {"enthalpy_at_298_K_kJ_per_mol": {"ωB97M-V": 190.2, "PBE0-D3(BJ)": 198.1, "r²SCAN-D4": 189.7, "ωB97M(2)": 191.9, "CCSD(T)": 199.3}, "agreement": "The 5 values agree on its sign. They span 10 kJ/mol, or 5% of ωB97M-V's.", "its_parts_kJ_per_mol": {"ωB97M-V electronic energy": 198.2, "spin–orbit shift": 0.0, "PBE0-D3(BJ) zero-point energy": -4.0, "heating to 298 K": -4.0}, "PBE0-D3(BJ)_entropy_at_298_K_J_per_mol_K": 38, "ωB97M-V_Gibbs_energy_at_1_bar_kJ_per_mol": {"298 K": 179, "500 K": 171, "700 K": 163}, "D3(BJ)_dispersion's_part_of_PBE0's_value_kJ_per_mol": 16.7}, "barrier": {"path": "One step, in the reactant's spin, in which one molecule of the co-reactant binds to the centre, and passes a hydrogen to the leaving ligand's donor atom. No other mechanism was searched, and one may be faster. Any complex of the two reactants isn't calculated here. Where a Lewis acid meets a base such as NH3 or H2O, the barrier from their complex can be higher by 100 kJ/mol or more.", "search": "It's the lowest found in 24 tries with the learned potential OrbMol-v2, refined in PBE0-D3(BJ). It was followed downhill to both sides in PBE0-D3(BJ) too.", "check_against_measurements": "This kind of step is unchecked, as the check had no such case. A check on 9 measured activation energies (of β-hydride elimination from alkyls of B, Al and Ga, and of the decay of SiH4, Si2H6 and GeH4) missed its marks, as only 5 gave a saddle in PBE0. With ωB97M-V added for such saddles, 9 of the same cases give one, and ωB97M-V is off by a mean of 10 kJ/mol (6.3%), and most on Si2H6, whose saddle lies under its products. Its changes between like molecules are 83% off, and too few are clear for a verdict.", "from_the_separate_reactants_to_the_saddle_without_tunnelling": {"enthalpy_at_298_K_kJ_per_mol": {"ωB97M-V": 400.1, "PBE0-D3(BJ)": 380.3, "r²SCAN-D4": 364.2, "ωB97M(2)": 402.5, "CCSD(T)": 401.8}, "agreement": "The 5 values agree on its sign. They span 38 kJ/mol, or 10% of ωB97M-V's.", "its_parts_kJ_per_mol": {"ωB97M-V electronic energy": 415.2, "spin–orbit shift": 0.0, "PBE0-D3(BJ) zero-point energy": -12.5, "heating to 298 K": -2.6}, "PBE0-D3(BJ)_entropy_at_298_K_J_per_mol_K": -125, "ωB97M-V_Gibbs_energy_at_1_bar_kJ_per_mol": {"298 K": 437, "500 K": 465, "700 K": 493}, "D3(BJ)_dispersion's_part_of_PBE0's_value_kJ_per_mol": 1.2}, "saddle_in_PBE0-D3(BJ)": {"imaginary_wavenumber_cm⁻¹": 1656, "breaking": [{"bond": "O–H", "length_Å": 1.18, "order": 0.42}, {"bond": "Se–Si", "length_Å": 3.055, "order": 0.33}], "forming": [{"bond": "Si–H", "length_Å": 1.893, "order": 0.4}, {"bond": "Se–O", "length_Å": 2.084, "order": 0.5}], "moving_hydrogen's_intrinsic_charge_e": 0.18, "centre's_intrinsic_charge_e": -0.03, "atoms_Å": "Se 0.000 0.000 0.000; C -3.324 0.912 1.498; Si -1.634 1.308 2.226; C -1.031 2.949 1.530; C -1.829 1.527 4.095; H -3.263 0.802 0.414; H -3.721 -0.019 1.908; H -4.037 1.711 1.722; H -1.754 3.739 1.757; H -0.908 2.910 0.446; H -0.072 3.235 1.967; H -0.876 1.775 4.567; H -2.210 0.618 4.563; H -2.532 2.340 4.310; C 0.577 -1.472 -2.852; Si 0.489 -1.996 -1.056; C 2.126 -2.722 -0.513; C -0.894 -3.217 -0.776; H 1.374 -0.745 -3.019; H -0.364 -1.032 -3.187; H 0.782 -2.343 -3.480; H 2.930 -1.990 -0.600; H 2.077 -3.062 0.523; H 2.380 -3.584 -1.136; H -1.847 -2.810 -1.121; H -0.700 -4.146 -1.318; H -0.988 -3.450 0.285; O 0.108 -1.128 1.749; H -0.525 -0.225 2.170; H 1.013 -1.037 2.085"}}, "rates": {"method": "Transition-state theory for this one path, with no tunnelling or recrossing, for a free precursor molecule in 100 Pa of the co-reactant. It's capped where the step or its reverse would outrun the collisions of hard spheres 5 Å across. Where the two bind by over about 90 kJ/mol, most of the precursor can be held as their complex, and reacts more slowly than this. It's the forward rate alone, in the high-pressure limit, so a small molecule at a reactor's pressure can be far slower, and a surface far faster. The rates aren't checked against measurements, and an error of 10 kJ/mol changes one 8-fold at 300 °C. The methods share their entropies, whose error can be tenfold too, and isn't in the spread.", "200 °C": {"log10_of_the_rate_per_s": {"ωB97M-V": -41.0, "PBE0-D3(BJ)": -38.8, "r²SCAN-D4": -37.0, "ωB97M(2)": -41.2, "CCSD(T)": -41.1}, "spread_across_methods_in_powers_of_ten": 4.2, "in_ωB97M-V": {"set_by": "the saddle", "ΔH_kJ_per_mol": 401, "log10_of_the_prefactor_of_exp(−ΔH/RT)_per_s": 3.3}}, "300 °C": {"log10_of_the_rate_per_s": {"ωB97M-V": -33.2, "PBE0-D3(BJ)": -31.4, "r²SCAN-D4": -30.0, "ωB97M(2)": -33.5, "CCSD(T)": -33.4}, "spread_across_methods_in_powers_of_ten": 3.5, "in_ωB97M-V": {"set_by": "the saddle", "ΔH_kJ_per_mol": 402, "log10_of_the_prefactor_of_exp(−ΔH/RT)_per_s": 3.4}}, "400 °C": {"log10_of_the_rate_per_s": {"ωB97M-V": -27.8, "PBE0-D3(BJ)": -26.3, "r²SCAN-D4": -25.0, "ωB97M(2)": -28.0, "CCSD(T)": -27.9}, "spread_across_methods_in_powers_of_ten": 3.0, "in_ωB97M-V": {"set_by": "the saddle", "ΔH_kJ_per_mol": 403, "log10_of_the_prefactor_of_exp(−ΔH/RT)_per_s": 3.5}}}, "species": [{"species": "Se(SiMe3)2", "name": "bis(trimethylsilyl)selenium", "formula": "C6H18SeSi2", "spin": "singlet", "starts_relaxed": {"by the learned potential": 32, "by DFT, until clearly higher": 1}, "in_PBE0-D3(BJ)": {"bonds_to_the_centre": [{"ligand": "SiMe3", "count": 2, "distances_Å": {"Se–Si": 2.29}, "bond_order": 0.94, "relaxed_force_constant_N_per_m": 187, "ligand's_intrinsic_charge_e": 0.22}], "angles_degrees": {"Si–Se–Si": [103]}, "centre's_charge_e": {"intrinsic": -0.43, "Bader": -1.29}, "dipole_moment_D": 1.77, "highest_filled_level_eV": -6.39, "orbital_gap_eV": 6.05, "zero_point_energy_kJ_per_mol": 588.7, "entropy_at_298_K_J_per_mol_K": 534, "strongest_harmonic_infrared_bands_[cm⁻¹,km/mol]": [[372, 76], [841, 292], [860, 255], [877, 115], [1271, 140]], "atoms_Å": "Se 0.000 0.000 0.000; C -3.423 0.354 -0.381; Si -1.877 1.311 0.062; C -1.687 2.784 -1.073; C -1.975 1.889 1.837; H -3.423 0.032 -1.423; H -3.530 -0.530 0.250; H -4.300 0.990 -0.230; H -2.553 3.446 -0.981; H -1.600 2.481 -2.117; H -0.793 3.353 -0.813; H -1.065 2.417 2.127; H -2.108 1.046 2.517; H -2.819 2.571 1.967; C -0.802 -0.073 -3.367; Si -0.255 -1.169 -1.952; C 1.448 -1.855 -2.302; C -1.468 -2.575 -1.725; H -0.123 0.772 -3.491; H -1.810 0.317 -3.220; H -0.802 -0.651 -4.296; H 2.169 -1.051 -2.459; H 1.801 -2.468 -1.470; H 1.429 -2.480 -3.198; H -2.469 -2.210 -1.493; H -1.526 -3.175 -2.637; H -1.149 -3.224 -0.908"}}, {"species": "H2O", "name": "water", "formula": "H2O", "smiles": "O", "spin": "singlet"}, {"species": "Se(SiMe3)(OH)", "name": "hydroxo(trimethylsilyl)selenium", "formula": "C3H10OSeSi", "spin": "singlet", "starts_relaxed": {"by the learned potential": 32, "by DFT, until clearly higher": 1}, "in_PBE0-D3(BJ)": {"bonds_to_the_centre": [{"ligand": "SiMe3", "count": 1, "distances_Å": {"Se–Si": 2.304}, "bond_order": 0.91, "relaxed_force_constant_N_per_m": 180, "ligand's_intrinsic_charge_e": 0.24}, {"ligand": "OH", "count": 1, "distances_Å": {"Se–O": 1.827}, "bond_order": 0.87, "relaxed_force_constant_N_per_m": 322, "ligand's_intrinsic_charge_e": -0.35}], "angles_degrees": {"O–Se–Si": [96]}, "centre's_charge_e": {"intrinsic": 0.11, "Bader": -0.18}, "dipole_moment_D": 2.33, "highest_filled_level_eV": -6.45, "orbital_gap_eV": 5.21, "zero_point_energy_kJ_per_mol": 329.9, "entropy_at_298_K_J_per_mol_K": 429, "strongest_harmonic_infrared_bands_[cm⁻¹,km/mol]": [[300, 81], [863, 320], [1104, 44], [1270, 80], [3874, 83]], "atoms_Å": "Se 0.000 0.000 0.000; C 0.405 3.146 -0.940; Si -0.970 1.878 -0.915; C -2.396 2.425 0.162; C -1.576 1.457 -2.628; H 1.251 2.803 -1.539; H 0.763 3.368 0.067; H 0.040 4.078 -1.379; H -2.055 2.685 1.165; H -3.140 1.630 0.246; H -2.890 3.299 -0.272; H -2.248 0.597 -2.585; H -0.743 1.204 -3.285; H -2.122 2.297 -3.065; O -1.475 -1.069 -0.135; H -1.890 -1.050 0.731"}}, {"species": "SiHMe3", "name": "trimethylsilane", "formula": "C3H10Si", "smiles": "C[SiH](C)C", "spin": "singlet"}], "run_times": ["search over shapes, conformers and spins, with the learned potential OrbMol-v2, 4 runs (3 to 27 atoms): 13 to 170 s each on 4 vCPUs (AMD EPYC).", "PBE0-D3(BJ) relaxations and vibrations, in the DFT code (27 atoms): 148 s on 16 vCPUs (AMD EPYC).", "single points in four functionals, with PBE0's charges and bond orders, in the DFT code, 2 runs (27 to 30 atoms): 105 to 325 s each on 16 vCPUs (AMD EPYC).", "PBE0-D3(BJ) relaxations and vibrations, in the DFT code, 2 runs (3 to 14 atoms): 7 to 22 s each on 4 vCPUs (AMD EPYC).", "single points in four functionals, with PBE0's charges and bond orders, in the DFT code, 2 runs (3 to 14 atoms): 13 to 44 s each on 4 vCPUs (AMD EPYC).", "PBE0-D3(BJ) relaxations and vibrations, in the DFT code (16 atoms): 100 s on 8 vCPUs (AMD EPYC).", "single points in four functionals, with PBE0's charges and bond orders, in the DFT code (16 atoms): 124 s on 8 vCPUs (Intel Xeon).", "CCSD(T) in a triple-zeta basis, and MP2 in a quadruple-zeta one, in the DFT code, 2 runs (27 to 30 atoms): 32 to 48 s each on one H200.", "CCSD(T) in a triple-zeta basis, and MP2 in a quadruple-zeta one, in the DFT code (3 atoms): 3 s on 4 vCPUs (AMD EPYC).", "CCSD(T) in a triple-zeta basis, and MP2 in a quadruple-zeta one, in the DFT code, 2 runs (14 to 16 atoms): 29 to 134 s each on 16 vCPUs (AMD EPYC, Intel Xeon).", "search for the saddle point, with the learned potential OrbMol-v2 (30 atoms): 335 s on 4 vCPUs (Intel Xeon).", "PBE0-D3(BJ) saddle search and vibrations, in the DFT code (30 atoms): 610 s on 16 vCPUs (AMD EPYC)."]}